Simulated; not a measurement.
{"title": "Selective deposition: H₂ [hydrogen] on what RuCpEt(CO)₂ [dicarbonyl(cyclopentadienyl)(ethyl)ruthenium] leaves on amorphous HfO₂ with 6.7 OH per nm²", "notation": "A star marks what is bound to the surface. Cp is cyclopentadienyl, Et is ethyl and CO is carbonyl. Where an atom is called the face's, it may be the fragment's.", "series": [{"series": "Selective deposition: H₂ [hydrogen] on what RuCpEt(CO)₂ [dicarbonyl(cyclopentadienyl)(ethyl)ruthenium] leaves on each surface", "what_changes": "the surface"}, {"series": "Selective deposition: H₂ [hydrogen] on what each precursor leaves on amorphous HfO₂ with 6.7 OH per nm²", "what_changes": "the precursor"}, {"series": "Selective deposition: each co-reactant on what RuCpEt(CO)₂ [dicarbonyl(cyclopentadienyl)(ethyl)ruthenium] leaves on amorphous HfO₂ with 6.7 OH per nm²", "what_changes": "the co-reactant"}], "method": {"slab": "The slab was cut from a glass that the learned potential PET-MAD-S 1.6 quenched from the melt, and that r²SCAN+rVV10 relaxed to zero stress. Its lower part is held, and carries three split water molecules. That potential placed the water, and annealed the slab, and r²SCAN+rVV10 then chose among several forms. It carries the product of the fastest first reaction that was found, O–H* + RuCpEt(CO)₂ → O–RuEt(CO)₂* + CpH. For this record DFT relaxed all but the 49 held atoms of the slab's 116 (Hf₂₈RuC₄H₁₈O₆₅), in a periodic cell of 11.05 by 10.82 Å at 92° (1.19 nm²) that is 30 Å high.", "dft": "Plane-wave PAW DFT, with a cutoff of 540 eV (around which the plane waves fade out), the Γ point alone, Gaussian smearing of 0.01 eV and a dipole correction. Each gas is one molecule in a box, at the same cutoff. Structures were converged on r²SCAN+rVV10's own forces, to 0.03 eV/Å unless a doubt says otherwise, by our optimiser, in which a learned potential only chooses the next point. Each energy is then a single point with a search for lower electronic states, magnetic ones included. The values in HSE06-D3(BJ), optB88-vdW, rev-vdW-DF2 and ωB97M-V are such single points on r²SCAN+rVV10's structures, and not those methods' own minima or saddles.", "search_for_poses": "The bound state is the lowest unreacted one that the searches for reactions met, so only places near the reacting sites were tried.", "search_for_reactions": "The sorts of reaction were chosen by rule, from the molecule's groups and the face's sites. Each was searched with the potential PET-MAD (PET-MAD-S 1.6, learned from r²SCAN without spin), with D3(BJ) added, from many docked starts at a few sites of each kind, by climbing from half-made bonds and by driving them. A second search with a learned potential proposed further paths. DFT followed the likeliest paths of the likeliest sorts, going by their tops and by how firmly their products are held. A product is its own path's, and a lower one may lie at another site. A saddle has a negative curvature in DFT, and was followed down on both sides. No barrier was searched for between the gas, the bound state and a path's own start. A lower path, or another reaction altogether, may exist.", "warnings": "The optimiser's points go through the program's interface for dynamics, which can warn of a trajectory's energy whenever the search jumps to an unrelated structure. A real change of electronic state at a given structure shows against its single point, and is then listed as a doubt.", "states": "All of these are r²SCAN+rVV10's, unless a key names another method. An atom's number is its place in the cell, and a bonded neighbour is any atom within about 1.3 times the sum of the covalent radii, which at a saddle can be a mere contact. Energies count from the surface before the step, with any arriving gas far away. An imaginary wavenumber is from DFT's curvature along a direction that the optimiser's model gave, so its size is a lower limit. A slab's gap and edges are those of the whole thin slab at its k-points, surface states and underside included, so they aren't the material's own. Where a molecule has no bound empty level, its LUMO is a state of its box. The dipole is the whole cell's, and is positive where its positive end is on top. Lists of vibrations hold the other atoms still, and so can give a smaller imaginary one. Positions are those of the molecule and the atoms that hold it, with the vacuum along +z."}, "known_errors": ["This method's transition states missed our check against measurements: r²SCAN+rVV10 put 18 of 19, mostly of small molecules on silicon and metals, lower against the gas than experiments do, and was off by 0.38 eV on average (76% of their mean size, or 3.7 decades in a rate at 250 °C), and rev-vdW-DF2 by 0.30 eV (59%). A second check judged r²SCAN+rVV10's mean errors by pass marks that we fixed beforehand. Its measurements are mostly of small molecules, and its desorptions mostly of weakly bound ones, near 200 K. The 55 free-energy barriers to desorption from metals were 22% off, mostly too high, which passes, but is no better than guessing one value for all (rev-vdW-DF2 was 30% off, mostly too low, and misses). Without Au and Ag r²SCAN+rVV10's error is 32%, which would miss. The 31 on bare oxides and graphite were 18% off, which passes (rev-vdW-DF2 was 29% off, and misses). The 20 prefactors of desorption were 1.5 decades off, mostly too high, which only just passes, but is no better than guessing one value for all. The 16 free-energy barriers to a first reaction on metals were 26% off, mostly too low, which misses (rev-vdW-DF2 was 26% off, mostly too low, and misses). The 14 free-energy barriers to a layer's decomposition on metals were 51% off, mostly too high, which misses, and is no better than guessing one value for all (rev-vdW-DF2 was 50% off, and misses). The worst was four times too high, in a perfect layer that left its fragments no free site, and 3 more layers gave no value. The 10 chances that a precursor reacts at a collision were 4.2 decades off, too high in 8, which misses, and is no better than guessing one value for all (rev-vdW-DF2 was 4.0 decades off, too high in 8, and misses). About half of those references are our estimates from the dose that saturates a face, whereas the calculation is for its best site. The 12 chances that H₂ or CH₄ reacts at a collision with a metal were 1.6 decades off, too high in 12, which passes (rev-vdW-DF2 was 1.0 decades off, too high in 10, and passes). The 43 full layers' densities were 27% off, which misses. On metals the outcome was right for 42 of 43 molecules that react on heating, and 18 of 27 that leave whole, which misses. Another 5 of its slowest cases hadn't ended. No rate was checked for a precursor of Mo, Ru or Hf, on a native oxide, or for any precursor on a layer.", "In r²SCAN+rVV10, 39 bound states moved by 0.02 eV on average (1% of the binding), and by 0.2 eV at most. The tops of 34 fastest reactions moved by 0.11 eV (11% of the barrier): four were lower by 0.1 to 0.5 eV, and three were higher, the worst by 0.8 and 1.2 eV. Once a slower reaction's top fell by 0.5 eV, which made it the fastest. Both searches share their potentials and their rules for sites, so they can miss the same path.", "Outside the rates, energies are electronic ones, extrapolated to no smearing, with no zero-point, thermal or entropy terms and no spin–orbit coupling. They hold for this slab and coverage, and the slab's size wasn't varied for this case.", "The face is one ideal slab, without steps, defects or impurities other than any that its description names, and it carries one such molecule in each cell.", "These are calculated steps on ideal slabs, and no forecast of whether or where a film grows, even where the methods agree. A rule that we built on such steps called 22 of 50 published cases of selective deposition rightly (44%), where always saying “no selectivity” gets 25."], "doubts": ["This is one patch of 1.2 nm² of one glass, whose sites differ from each other and from other patches'.", "The fragment is taken as given. By r²SCAN+rVV10 at 250 °C and 10 Pa it forms at 10^-4.6 s⁻¹ for each site. That first reaction has doubts of its own.", "Some of these results are doubtful; see the notes after them."], "reactions": [{"sort": "transfer of its hydrogen to the fragment's Et", "equation": "RuEt(CO)₂* + H₂ → RuH(CO)₂* + C₂H₆", "reacting_bonds": {"where_the_path's_search_began": "at the grafted Ru, with the molecule's hydrogen going straight to the Et", "bonds_to_form": ["H118–C107", "Ru105–H117"], "bonds_to_break": ["H117–H118", "Ru105–C107"]}, "outcome": "One saddle was found on the path.", "values": [{"quantity": "energy of the highest saddle, from the reactants apart", "eV": {"r²SCAN+rVV10": 0.42, "HSE06-D3(BJ)": 0.33, "optB88-vdW": 0.58, "rev-vdW-DF2": 0.5, "ωB97M-V": 0.35}, "agreement": "The slab's 5 methods with dispersion agree on the sign, and span 0.25 eV, or 60% of r²SCAN+rVV10's value."}, {"quantity": "largest rise to a saddle on the path itself", "definition": "The energy of the saddle less that of the adsorbed complex. The path itself starts 0.08 eV above the latter, and no barrier between those two was calculated.", "eV": {"r²SCAN+rVV10": 0.29, "HSE06-D3(BJ)": 0.27, "optB88-vdW": 0.3, "rev-vdW-DF2": 0.25, "ωB97M-V": 0.37}, "agreement": "The slab's 5 methods with dispersion span 0.12 eV, or 41% of r²SCAN+rVV10's value."}, {"quantity": "reaction energy with all the products on the surface, from the reactants apart", "eV": {"r²SCAN+rVV10": -0.71, "HSE06-D3(BJ)": -0.82, "optB88-vdW": -0.53, "rev-vdW-DF2": -0.54, "ωB97M-V": -0.85}, "agreement": "The slab's 5 methods with dispersion agree on the sign, and span 0.32 eV, or 45% of r²SCAN+rVV10's value."}, {"quantity": "reaction energy with the by-product in the gas, from the reactants apart", "eV": {"r²SCAN+rVV10": -0.74, "HSE06-D3(BJ)": -0.8, "optB88-vdW": -0.54, "rev-vdW-DF2": -0.62, "ωB97M-V": -0.83}, "agreement": "The slab's 5 methods with dispersion agree on the sign, and span 0.29 eV, or 39% of r²SCAN+rVV10's value."}], "notes": ["HSE06-D3(BJ)'s values are less sure, since the program warned of the surface before the step (dispersion reference change)."], "states": [{"state": "the path's start", "is": "a minimum", "energy_eV": 0.21, "lengths_Å": {"H118–C107": 2.39, "Ru105–H117": 1.7, "H117–H118": 0.89, "Ru105–C107": 2.16}, "other_bonds_since_the_reactants": "Ru105–H118 formed"}, {"state": "the saddle", "is": "a saddle", "energy_eV": 0.42, "lengths_Å": {"H118–C107": 1.72, "Ru105–H117": 1.64, "H117–H118": 1.11, "Ru105–C107": 2.24}, "angles_deg": {"H117–H118–C107": 156, "Ru105–C107–H118": 46, "H118–H117–Ru105": 68, "C107–Ru105–H117": 90}, "imaginary_wavenumber_per_cm": 854, "bonded_neighbours_Å": {"Ru105": "H118 1.61, H117 1.64, C115 1.84, C113 1.93, C107 2.24, O72 2.12, O102 2.15", "C107": "H112 1.09, H111 1.09, C106 1.53, Ru105 2.24", "H117": "Ru105 1.64", "H118": "Ru105 1.61"}, "bader_charges_e": {"Ru105": 1.08, "C107": -0.19, "H117": -0.09, "H118": 0.1}, "gap_eV": {"r²SCAN+rVV10": 3.89, "HSE06-D3(BJ)": 4.91}, "dipole_e_Å": 0.27}, {"state": "the path's end", "is": "a minimum", "energy_eV": -0.71, "lengths_Å": {"H118–C107": 1.12, "Ru105–H117": 1.59, "H117–H118": 2.23, "Ru105–C107": 2.83}, "bonded_neighbours_Å": {"Ru105": "H117 1.59, C113 1.80, C115 1.84, O102 2.11, O72 2.16", "C107": "H112 1.09, H111 1.09, H118 1.12, C106 1.52", "H117": "Ru105 1.59", "H118": "C107 1.12"}, "bader_charges_e": {"Ru105": 1.04, "C107": 0.01, "H117": -0.15, "H118": -0.06}, "gap_eV": {"r²SCAN+rVV10": 3.59, "HSE06-D3(BJ)": 4.72}, "dipole_e_Å": 0.07}, {"state": "the surface after the step", "is": "a minimum", "lengths_Å": {"Ru105–H117": 1.54}, "bonded_neighbours_Å": {"Ru105": "H117 1.54, C115 1.82, C113 1.85, O72 2.06, O102 2.11", "H117": "Ru105 1.54"}, "bader_charges_e": {"Ru105": 1.01, "H117": -0.01}, "gap_eV": {"r²SCAN+rVV10": 3.28, "HSE06-D3(BJ)": 4.35}, "band_edges_from_the_vacuum_eV": {"r²SCAN+rVV10": {"highest_filled": -5.93, "lowest_empty": -2.65}, "HSE06-D3(BJ)": {"highest_filled": -6.57, "lowest_empty": -2.23}}, "dipole_e_Å": 0.31, "other_bonds_since_the_reactants": "Hf73–O116 formed"}, {"state": "the leaving gas", "is": "a molecule of C₂H₆", "lengths_Å": {"H118–C107": 1.09}, "bonded_neighbours_Å": {"C107": "H112 1.09, H111 1.09, H118 1.09, C106 1.52", "H118": "C107 1.09"}, "bader_charges_e": {"C107": 0.06, "H118": -0.02}, "homo_lumo_gap_eV": {"r²SCAN+rVV10": 8.37, "HSE06-D3(BJ)": 8.77}}], "vibrations_at_its_top": {"method": "r²SCAN+rVV10, harmonic, with imaginary wavenumbers written as negative", "moving_atoms": "C2H7Ru", "zero_point_energy_less_the_reactants_eV": 0.1, "wavenumbers_per_cm": [3108, 3082, 3051, 3028, 2990, 2236, 2036, 1490, 1486, 1445, 1393, 1260, 1191, 1016, 977, 965, 780, 720, 641, 600, 461, 333, 297, 249, 240, 213, 145, 91, 67, -856]}, "positions_Å": {"the saddle": "O72 5.01 2.88 17.46; O102 5.25 5.37 18.41; Ru105 5.89 3.51 19.28; C106 8.99 4.61 18.45; C107 7.83 3.67 18.16; H108 9.74 4.57 17.65; H109 9.51 4.35 19.38; H110 8.67 5.65 18.52; H111 8.18 2.64 18.10; H112 7.36 3.93 17.21; C113 4.26 3.47 20.31; C115 6.38 1.85 19.88; H117 6.59 4.24 20.57; H118 7.32 4.08 19.75", "the surface after the step": "O72 5.12 2.89 17.46; O102 5.42 5.28 18.34; Ru105 6.83 3.71 18.25; C113 8.19 4.60 19.14; C115 7.94 2.31 17.87; H117 7.53 4.25 16.98"}}], "rates": {"about": "Rates are by transition-state theory, from each named method's energies on r²SCAN+rVV10's structures, with a value for each temperature. The spread is the range of the methods' logarithms. rev-vdW-DF2 and optB88-vdW are close kin, so their agreement shows little. Gases are ideal, with their translation, rigid rotation, symmetry number and spin. Calculated vibrations are r²SCAN+rVV10's harmonic ones, of the whole molecule and of the surface's light atoms that it engages. A small imaginary one counts as real, and any under 50 cm⁻¹ is raised to that. Every site is taken to cover 0.2 nm², to match the calculated one, to ignore its neighbours and to trap each molecule that strikes it while it's empty. Desorption follows from that by detailed balance. “At once” marks a constant over kT/h, about 10¹³ s⁻¹, where this theory fails and no spread is given. A reaction's rate is how fast an unreacted site is converted for good, if that were its only reaction. A product can fall back until its by-product leaves, or until a further step uses it up, which is assumed to take a second. Only the time that a site spends unreacted is counted, so a rate can exceed that step's. The rate includes the wait for a molecule, so it can't exceed the collisions, and methods that all reach that limit may still differ on the barrier. Tunnelling, other conformers and a weakly bound molecule's free gliding are left out, so the spread isn't the whole error. These are single steps on an ideal face, and not rates of growth.", "celsius": [150, 250, 350, 450], "gas_pressure_Pa": 10, "log10_collisions_with_a_site_per_second": [5.3, 5.2, 5.2, 5.1], "reactions": [{"equation": "RuEt(CO)₂* + H₂ → RuH(CO)₂* + C₂H₆", "vibrations": "calculated", "log10_reverse_rate_constant_per_second": {"r²SCAN+rVV10": [0.3, 2.6, 4.2, 5.4], "rev-vdW-DF2": [1.4, 3.5, 4.9, 6.0], "optB88-vdW": [0.5, 2.8, 4.4, 5.5], "HSE06-D3(BJ)": [0.2, 2.5, 4.1, 5.3], "ωB97M-V": [-0.4, 2.0, 3.7, 4.9], "spread": [1.8, 1.5, 1.2, 1.1]}, "log10_chance_that_a_colliding_molecule_reacts_before_it_leaves": {"r²SCAN+rVV10": [-7.9, -6.8, -6.0, -5.5], "rev-vdW-DF2": [-8.9, -7.6, -6.7, -6.0], "optB88-vdW": [-9.8, -8.3, -7.3, -6.6], "HSE06-D3(BJ)": [-6.8, -5.9, -5.3, -4.8], "ωB97M-V": [-7.0, -6.1, -5.4, -4.9], "spread": [3.0, 2.4, 2.0, 1.8]}, "log10_rate_per_site_per_second": {"r²SCAN+rVV10": [-2.7, -1.6, -0.9, -0.3], "rev-vdW-DF2": [-3.6, -2.3, -1.5, -0.9], "optB88-vdW": [-4.5, -3.1, -2.1, -1.4], "HSE06-D3(BJ)": [-1.6, -0.7, -0.1, 0.3], "ωB97M-V": [-1.8, -0.9, -0.3, 0.2], "spread": [2.9, 2.4, 2.0, 1.7]}}]}, "notes_on_the_results": {"doubts": ["No bound state of the whole molecule was found.", "D3's coefficients for Ru switch near these structures, by a step of about 0.09 eV for each such atom, so HSE06-D3(BJ)'s values are less sure."]}, "run_times": ["r²SCAN+rVV10 relaxation, with the learned potential PET-MAD choosing the steps, 6 runs (110 to 118 atoms): 142 to 638 s each on 16 vCPUs (AMD EPYC, Intel Xeon).", "r²SCAN+rVV10 single point, with a search for lower electronic states, 9 runs (110 to 118 atoms): 124 to 432 s each on 16 vCPUs (AMD EPYC, Intel Xeon).", "r²SCAN+rVV10 relaxation of a molecule in the DFT code, with the learned potential PET-MAD choosing the steps, 2 runs (2 to 8 atoms): 13 to 16 s each on 8 vCPUs (AMD EPYC).", "r²SCAN+rVV10 single point of a molecule in the DFT code, with a search for lower electronic states, 2 runs (2 to 8 atoms): 18 to 24 s each on 8 vCPUs (AMD EPYC).", "search for the step's paths with the learned potential PET-MAD and D3(BJ) (118 atoms): 3,489 s on 16 vCPUs (Intel Xeon).", "first guesses at the step's saddles with the learned potential PET-MAD and D3(BJ) (118 atoms): 591 s on 16 vCPUs (AMD EPYC).", "searches for saddles and their ends with a learned potential, and not DFT, 3 runs (118 atoms): 9 to 188 s each on one shared H100.", "turning groups about their bonds, with no energies: 3 s on 4 vCPUs (AMD EPYC).", "checks of the proposed structures with the learned potential PET-MAD and D3(BJ) (118 atoms): 494 s on 8 vCPUs (AMD EPYC).", "r²SCAN+rVV10 search for saddles and their ends in the DFT code, with the learned potential PET-MAD choosing the steps (118 atoms): 672 s on 32 vCPUs (AMD EPYC).", "anneals by molecular dynamics, and relaxations with a learned potential, and not DFT (110 atoms): 32 s on one shared H100.", "rev-vdW-DF2 single point of a molecule in the DFT code, with a search for lower electronic states, 2 runs (2 to 8 atoms): 10 to 37 s each on 8 vCPUs (AMD EPYC, Intel Xeon).", "optB88-vdW single point of a molecule in the DFT code, with a search for lower electronic states, 2 runs (2 to 8 atoms): 10 to 39 s each on 8 vCPUs (AMD EPYC, Intel Xeon).", "HSE06-D3(BJ) single point of a molecule in the DFT code, with a search for lower electronic states, 2 runs (2 to 8 atoms): 9 to 32 s each on 8 vCPUs (AMD EPYC, Intel Xeon).", "ωB97M-V single point of a molecule in the DFT code, with a search for lower electronic states, 2 runs (2 to 8 atoms): 25 to 77 s each on 8 vCPUs (AMD EPYC, Intel Xeon).", "rev-vdW-DF2 single point, with a search for lower electronic states (116 atoms): 53 s on 16 vCPUs (AMD EPYC).", "optB88-vdW single point, with a search for lower electronic states (116 atoms): 70 s on 16 vCPUs (Intel Xeon).", "HSE06-D3(BJ) single point, with a search for lower electronic states (116 atoms): 1,448 s on 16 vCPUs (Intel Xeon).", "ωB97M-V single point, with a search for lower electronic states (116 atoms): 3,260 s on 16 vCPUs (AMD EPYC).", "rev-vdW-DF2 single points on 4 structures in the DFT code, with a search for lower electronic states (118 atoms): 1,534 s on 16 vCPUs (Intel Xeon).", "optB88-vdW single points on 4 structures in the DFT code, with a search for lower electronic states (118 atoms): 292 s on 16 vCPUs (Intel Xeon).", "HSE06-D3(BJ) single points on 4 structures in the DFT code, with a search for lower electronic states (118 atoms): 1,914 s on 16 vCPUs (AMD EPYC).", "ωB97M-V single points on 4 structures in the DFT code, with a search for lower electronic states (118 atoms): 18,704 s on 16 vCPUs (Intel Xeon).", "r²SCAN+rVV10 force constants by finite differences in the DFT code, 5 runs (110 to 118 atoms): 121 to 2,641 s each on 16 vCPUs (AMD EPYC, Intel Xeon).", "r²SCAN+rVV10 force constants by finite differences in the DFT code, 2 runs (2 to 8 atoms): 25 to 466 s each on 8 vCPUs (AMD EPYC, Intel Xeon)."]}